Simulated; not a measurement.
{"formula": "SiS2", "space_group": "Ibam", "property": "relaxed structure and ground state", "method": {"name": "HSEsol", "program": "dft", "in_general": "The crystal is relaxed with density functional theory in a plane-wave PAW code, using HSEsol, a hybrid of PBEsol with a quarter of exact exchange at short range, with spin. DFT starts from a learned potential's guess (PET-MAD or PET-OMat) where that lies near the starting structure, and from the starting structure too where the guess goes far. A few collinear magnetic orders are tried wherever a moment survives, and the relaxation keeps the starting symmetry unless such an order lowers it. All this is at 0 K, for perfectly ordered crystals, without zero-point energy, spin–orbit coupling, a Hubbard U or long-range dispersion forces. Here r²SCAN relaxes each crystal first and searches its magnetic orders. HSEsol then relaxes it again on a coarser k-mesh, and its energy is corrected to the usual mesh by the change that r²SCAN shows between the two. In HSE06, where we tested it, that leaves an error of about 2 meV per atom in an insulator, and up to 20 in a metal. Where both functionals give a crystal no moments and a gap of over 0.15 eV, and r²SCAN shows that the coarser mesh displaces its structure, that is corrected in the same way.", "caveats": ["HSEsol keeps HSE06's screening length, which HSE06's authors chose partly by its agreement with 13 solids' measured band gaps, and this crystal may have been among them."]}, "values": {"volume_Å3_per_atom": 26.64, "density_g_per_cm3": 1.92, "formation_energy_eV_per_atom": -0.748, "band_gap_eV": 4.02, "least_direct_gap_eV": 4.3, "magnetic_order": "none"}, "structure": {"cell": {"a": 5.971, "b": 9.679, "c": 5.531}, "sites": [["Si", "4a", 0, 0, 0.25], ["S", "8j", 0.1929, 0.1166, 0]], "relaxed_in": "HSEsol", "starting_structure": "a measured one from the Crystallography Open Database", "before_relaxation": {"space_group": "Ibam", "cell": {"a": 5.6, "b": 9.55, "c": 5.53}, "sites": [["Si", "4a", 0, 0, 0.25], ["S", "8j", 0.208, 0.119, 0]]}}, "measured": ["Measured at an unlisted temperature: a = 5.600 Å, b = 9.550 Å and c = 5.530 Å (Zintl and Loosen, Zeitschrift für Physikalische Chemie, 1935; COD 1010272). Cells that old were often given in kX units, and so may be 0.2% too short. The relaxed volume is 8.1% larger. In the measured cell, the relaxed fractional coordinates put every atom within 0.09 Å of its measured place."], "notes_on_the_results": {"notes": ["Relaxed SiS₂: space group Ibam, 6 atoms in the primitive cell, 26.64 Å³ per atom, 1.92 g/cm³", "Neighbours: Si has 4 S at 2.12 Å [SiS₄ tetrahedron, angles 99 to 116°]. S has 2 Si at 2.12 Å (81° apart). The shortest Si–Si distance is 2.77 Å.", "The strongest bonds, judged by their lengths, form chains, and the shortest contact between those is S–S at 3.84 Å.", "Formation energy: −0.748 eV per atom, from Si (space group Fd-3m) and orthorhombic S₈ (space group Fddd).", "Magnetism: no moments.", "r²SCAN had relaxed the crystal to 26.55 Å³ per atom.", "Band gap (HSEsol): 4.02 eV, indirect, from a point near k = (0.59, 0, 0) to a point near k = (0, 1, 0.23). The least direct gap is 4.30 eV, at a point near k = (0, 1, 0.07). On this structure r²SCAN's gap is 3.38 eV, and its least direct gap is 3.62 eV. Here k is in the reciprocal axes of the conventional cell."]}, "run_times": {"this_calculation": ["r²SCAN single point, 3 runs (6 atoms): from 3 s (3×3×3 k-mesh) to 5 s (245 k-points) on 4 vCPUs (AMD EPYC), summing to 12 s.", "r²SCAN relaxation, 2 runs (6 atoms): 5 s (245 k-points, 2 steps) and 6 s (72 k-points, 7 steps) on 4 vCPUs (AMD EPYC).", "HSEsol relaxation (6 atoms, 3×3×3 k-mesh, 10 steps): 67 s on 16 vCPUs (Intel Xeon).", "r²SCAN single point with band energies, 2 runs (6 atoms, 72 k-points): 3 s (bands at 18 k-points) and 5 s (bands at 78 k-points) on 4 vCPUs (AMD EPYC).", "HSEsol single point with band energies (6 atoms, 32 k-points, bands at 3 k-points): 15 s on 16 vCPUs (Intel Xeon).", "Together these used 24 vCPU-minutes."]}}